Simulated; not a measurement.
{"formula": "Rh3Se2", "space_group": "C2/c", "property": "optical response and colour of a metal", "method": {"name": "r²SCAN", "program": "dft", "known_error": "In our tests on 21 metals, its reflectance near 633 nm missed the measured one by 4 percentage points in the median, but by 19 to 28 in copper, TiN and AuAl₂, and in an earlier test by 38 in VN."}, "notes": ["The spectrum is that of independent particles, without local fields or spin–orbit coupling. The free electrons' damping isn't calculated, but taken as 0.1 eV. The transitions between bands are smeared by 0.1 eV, and their lifetimes, which would smooth peaks and dips, are left out.", "A reflectance is a flat surface's at normal incidence, and the colour is that of its mirror reflection in daylight. They and ε are means over polarisations. The film is free-standing and has that mean ε, and the sunlight is AM1.5G. The sphere is far smaller than the wavelength, and a value for a range is a mean over photon energy.", "The lowest plasmon is taken as the first energy at which ε₁ rises through zero with an ε₂ under 2, or under 5 if that zero is sharp. The strongest peak of energy loss can lie far higher. Over 8 eV ε₁ often grazes zero, so the plasmon can be many eV wide, and another zero could have counted. Its energy hasn't been tested against measurement."], "structure": {"cell": {"a": 11.575, "b": 5.995, "c": 5.168, "beta": 116.13}, "sites": [["Rh", "4e", 0, 0.0157, 0.25], ["Rh", "8f", 0.1133, 0.3879, 0.0941], ["Se", "8f", 0.1532, 0.2269, 0.6666]], "relaxed_in": "r²SCAN", "starting_structure": "a calculated one from the Alexandria database"}, "values": {"unscreened_plasma_energy_of_free_electrons_eV": 2.52, "least_unscreened_plasma_energy_over_polarisations_eV": 2.29, "polarisation_of_plasmon_and_onset": "in the direction in which the crystal conducts best", "lowest_plasmon_eV": 21.53, "interband_onset_eV": null, "reflectance_percent": {"450 nm": 59, "550 nm": 58, "633 nm": 57, "650 nm": 57}, "permittivity_at_633_nm": {"ε1": 2.3, "ε2": 26}, "interband_ε2": {"0.5 eV": 50, "0.75 eV": 43, "1 eV": 40, "1.25 eV": 38, "1.5 eV": 33, "2 eV": 25, "3 eV": 18, "5 eV": 4.8}, "colour_CIELAB": {"L*": 80, "a*": -1, "b*": -1, "C*": 1}, "sunlight_absorbed_by_an_opaque_piece_percent": 41, "daylight_through_a_10_nm_film_percent": 17, "width_of_hyperbolic_range_eV": 0.0, "absorption_of_a_small_sphere_in_water_um2_per_um3": {"400 to 700 nm": 12, "700 to 1350 nm": 3.8}, "mean_interband_ε2_from_800_to_2500_nm": 40}, "ground_state": {"method": "r²SCAN", "program": "dft", "energy_above_hull_meV_per_atom": 110, "magnetic_order": "none"}, "notes_on_the_results": {"notes": ["The free electrons' plasma energy is 2.52 eV (2.9 along c, 2.3 along b and 2.3 perpendicular to the bc plane). The plasmon is given for light polarised in the direction in which the crystal conducts best. That polarisation's ε₁ first rises through zero at 0.62 eV, but with an ε₂ of 35 that is too damped to count as a plasmon. The lowest zero that is sharp, or has little loss, is the plasmon at 21.53 eV.", "Up to 8 eV, the mean ε₂ of the transitions between bands has a local peak of 6.6 at 6.5 eV. For light polarised in the direction in which the crystal conducts best, the ε₂ of the transitions between bands is already over 1 at 0.3 eV, the lowest energy that is looked at, so no onset is given. A clear window, in which it stays under 1 just above the plasmon, is looked for only where the plasmon lies under 5 eV.", "At 633 nm, by axis, ε is −3.5 + 23i at 43° from a, 4.3 + 30i at 17° from c and 6.1 + 24i along b. Depending on the polarisation, the reflectance runs from 53 to 59%, a contrast of 6 points.", "Between 0.5 and 5 eV, a small sphere of it in water absorbs with its most prominent peak at 4.80 eV, where its cross-section for each volume is 82 μm² per μm³ and ε is −2.0 + 5.3i for the polarisation that absorbs most. The sphere's plasmon needs ε₁ near −3.5 and a small ε₂.", "From 6.66 eV to 8 eV, the highest that is looked at, ε₁ is negative for one polarisation and positive for another, and that is the widest of several such stretches. But to count as hyperbolic it has to be larger in size than ε₂ in both, and no such range is 0.05 eV wide. Within that stretch it comes nearest at 7.72 eV, where ε is −0.87 + 5.6i perpendicular to the bc plane and 0.60 + 4.3i along c."]}, "run_times": {"this_property": ["r²SCAN single point with independent-particle optics (10 atoms, 384 k-points, 96-point k-mesh for the optics, 163 bands, k·p interpolation between the k-points): 27 s on 16 vCPUs (AMD EPYC)."]}}